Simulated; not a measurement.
{"formula": "Ti2MnCoIr2Ga2", "space_group": "P-4m2", "property": "Mössbauer parameters", "of": {"nucleus": "193Ir"}, "method": {"name": "r²SCAN", "program": "dft", "known_error": "These runs use the DFT code's usual PAW data, as the ground state did."}, "notes": ["The hyperfine field rests on the calculated magnetic order, leaves out its orbital and dipolar parts, which can be as large, and isn't given as a value. It has hardly been tested at this nucleus, and may be several times off.", "Spin–orbit coupling is left out, which can move the gradients at and beside Ir. In our tests it moved some heavy elements' by next to nothing, and Bi's in Bi₂Se₃ by over half.", "The gradients are those of the magnetic state, whose order, uneven filling of the orbitals or slight distortion can give a site a gradient or an asymmetry that the structure's symmetry forbids.", "The remaining notes are on the crystal's structure and ground state.", "r²SCAN puts the magnetic metals Cr, Fe and Co too low in energy beside many of their compounds, so one that has been made can seem unstable, most of all where that element is among its competing phases.", "r²SCAN can give a metal moments that are too large, or that the real one lacks, and can choose the wrong order."], "caution": "Some of these results are doubtful; see the notes after them.", "values": {"sites": {"Ir1": {"isomer_shift_mm_per_s": 0.56, "quadrupole_splitting_mm_per_s": -0.06, "contact_hyperfine_field_T": null}, "Ir2": {"isomer_shift_mm_per_s": 0.88, "quadrupole_splitting_mm_per_s": 0.49, "Vzz_1e21_V_per_m2": 3.17, "asymmetry": 0, "Vzz_axis": "along c", "contact_hyperfine_field_T": null}}, "mean_isomer_shift_mm_per_s": 0.72}, "structure": {"cell": {"a": 4.247, "c": 6.192}, "sites": [["Ti", "2g", 0, 0.5, 0.2595], ["Mn", "1a", 0, 0, 0], ["Co", "1c", 0.5, 0.5, 0.5], ["Ir", "1b", 0.5, 0.5, 0], ["Ir", "1d", 0, 0, 0.5], ["Ga", "2g", 0, 0.5, 0.7428]], "relaxed_in": "r²SCAN", "starting_structure": "a calculated one from the Open Quantum Materials Database"}, "ground_state": {"method": "r²SCAN", "program": "dft", "energy_above_hull_meV_per_atom": 17, "magnetic_order": "ferrimagnetic"}, "notes_on_the_results": {"notes": ["The parameters are for atoms at rest. Velocities are for the γ ray of 73 keV. The splitting has the sign of eQVzz, for the ground level's tabulated quadrupole moment Q of +751 mb (Stone, IAEA, INDC(NDS)-0833, 2021). A site's number counts its element's sites in the structure's order.", "At Ir1, a coarser mesh of k-points changes the quadrupole splitting by 0.02 mm/s.", "So its gradient, in 10²¹ V/m², isn't given as a value: Vzz = −0.38 along c and η = 0.", "At Ir1 the calculation gives a contact hyperfine field of −20.8 T, counted as positive along the crystal's net spin moment.", "At Ir2 the calculation gives a contact hyperfine field of −15.2 T, counted as positive along the crystal's net spin moment.", "By Löwdin's projections in the DFT code, Ir1's d orbitals hold 8.07 electrons, and dxy + dx²−y² − (dxz + dyz)/2 − dz² is +0.02, with z along the axis of Vzz; Ir2's d orbitals hold 8.04 electrons, and dxy + dx²−y² − (dxz + dyz)/2 − dz² is −0.02, with z along the axis of Vzz. These counts move charge from anions to cations, so they compare only between sites with like neighbours, and to about 0.03 electron. A positive imbalance makes Vzz more positive, but uneven p orbitals, which aren't counted, often outweigh it.", "The isomer shift is against Ir metal, from the density at the nucleus by a straight line that is fitted to the measured shifts of 7 sites. So few sites make the known error itself unsure, and five of them are complex ions, which we calculated in salts of our own choice."]}, "run_times": {"this_property": ["r²SCAN single point with electric field gradients (8 atoms, 3,528 k-points, spin-polarised): 2.6 min on 16 vCPUs (Intel Xeon).", "r²SCAN single point with electric field gradients on a coarser k-mesh as a check (8 atoms, 1,694 k-points, spin-polarised): 6.8 min on 4 vCPUs (Intel Xeon).", "r²SCAN single point (8 atoms, 768 k-points, spin-polarised): 2.2 min on 4 vCPUs (AMD EPYC).", "Together these used 78 vCPU-minutes."]}}